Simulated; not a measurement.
{"formula": "BaPdTe", "space_group": "I4_1md", "property": "relaxed structure and formation energy", "method": {"name": "r²SCAN+rVV10", "program": "dft"}, "notes": ["A learned potential took the relaxation's first steps, and DFT finished it. No distortion of lower symmetry was looked for, except any that an order of spins or orbitals brings, so the crystal may be unstable against one.", "The values with spin–orbit coupling rest on a further run, with no atom moved. All the others leave it out.", "The hull is built from a list of measured and predicted phases of these elements, in the same method. Most of those were relaxed by a learned potential and then loosely by DFT, which in a few left the potential's cell as it was.", "In our tests the cohesive energies of 22 transition metals missed by 0.4 eV per atom on average, and a compound carries its elements' errors in proportion.", "The formation energy is relative to bcc Ba, fcc Pd (ferromagnetic in r²SCAN+rVV10, unlike the real metal; the moments lower that metal by about 10 meV per Pd atom) and trigonal Te.", "Without spin–orbit coupling, a narrow gap in r²SCAN+rVV10 of a compound of Sb, Te, Hg or Tl can be too wide as well as too narrow."], "caution": "Some of these results are doubtful; see the notes after them.", "values": {"formation_energy_eV_per_atom": -1.349, "energy_above_hull_meV_per_atom": 60, "cohesive_energy_eV_per_atom": 4.41, "band_gap_eV": 0.59, "gap_is_direct": true, "least_direct_gap_eV": 0.59, "density_g_per_cm3": 7.08, "volume_Å3_per_atom": 29.05, "magnetic_order": "none", "formation_energy_with_spin_orbit_eV_per_atom": -1.34, "band_gap_with_spin_orbit_eV": 0.59, "least_direct_gap_with_spin_orbit_eV": 0.59, "dimensions_of_bonding": 3, "is_polar": true, "nearest_neighbours_Å": {"Pd–Te": 2.69, "Ba–Pd": 3.53}, "neighbours": {"Ba": "6 Pd (4 at 3.53 and 2 at 3.58 Å) and 6 Te (4 at 3.55 and 2 at 3.56 Å) [BaTe₆ trigonal prism]", "Pd": "3 Te (2 at 2.69 and 1 at 2.71 Å) and 6 Ba (4 at 3.53 and 2 at 3.58 Å) [PdTe₃ trigonal plane]", "Te": "3 Pd (2 at 2.69 and 1 at 2.71 Å) and 6 Ba (4 at 3.55 and 2 at 3.56 Å)"}, "lowest_mixture_of_other_formulas": [{"formula": "BaTe", "space_group": "Fm-3m", "share_of_atoms": 0.667, "formation_energy_eV_per_atom": -2.114, "structure_is_from": "the Materials Project"}, {"formula": "Pd", "share_of_atoms": 0.333}], "energy_above_that_mixture_meV_per_atom": 60}, "structure": {"cell": {"a": 4.625, "c": 16.292}, "sites": [["Ba", "4a", 0, 0, 0], ["Pd", "4a", 0, 0, 0.4178], ["Te", "4a", 0, 0, 0.584]], "relaxed_in": "r²SCAN+rVV10", "before_relaxation": {"source": "a calculated one from the Alexandria database", "space_group": "I4_1md", "cell": {"a": 4.694, "c": 16.425}, "sites": [["Ba", "4a", 0, 0, 0], ["Pd", "4a", 0, 0, 0.4172], ["Te", "4a", 0, 0, 0.5839]]}}, "notes_on_the_results": {"notes": ["With a gap as narrow as this crystal's, r²SCAN+rVV10 can put the wrong valley lowest, as it does in Ge.", "Through its 6 Te, Ba shares faces with 2 Ba, edges with 6 Ba and 6 Pd, and corners with 12 Ba (Ba–Te–Ba 135 to 136°) and 6 Pd. Through its 3 Te, Pd shares edges with 6 Ba, and corners with 6 Ba and 6 Pd (Pd–Te–Pd 119 to 121°).", "Another structure of this formula, one from Alexandria in space group P6_3/mmc, lies 11 meV per atom below the crystal. That structure has a formation energy of −1.361 eV per atom and 28.8 Å³ per atom, and is listed with 6 atoms in its primitive cell. On its own mesh of k-points, that structure's gap is 0.3 eV in r²SCAN+rVV10 (a full calculation, which looks between those k-points, may find it up to 1 eV narrower, or closed).", "No moments survive from a start with parallel spins.", "The band gap is direct, at Γ. The valence bands are as high at a point near k = (0.07, 0.03, 0), to within 0.01 eV. Here k is in the reciprocal axes of the conventional cell."], "on_the_method": {"known_error": "On compounds with a large volume per atom in our tests, it missed measured formation enthalpies by 0.06 eV per atom and volumes by 1.7% on average. Its competing phases and elements may have used any of our builds. Put on one zero, their energies agreed within 0.13 meV per atom in nine of ten, but about one magnetic run in fifty ended in another state."}}, "run_times": {"relaxation_and_ground_state": ["The learned potential PET-MAD, first guess at the structure, which DFT may not use (6 atoms): 14 s on 4 vCPUs (AMD EPYC).", "r²SCAN+rVV10 single point, 4 runs (6 atoms): from 9 s (64 k-points) to 13 s (256 k-points) on 4 vCPUs (AMD EPYC), summing to 44 s.", "r²SCAN+rVV10 relaxation (6 atoms, 100 k-points, 5 steps): 16 s on 4 vCPUs (AMD EPYC).", "r²SCAN+rVV10 single point with band energies, 2 runs (6 atoms, 147 k-points): 13 s (bands at 25 k-points) and 23 s (bands at 87 k-points) on 4 vCPUs (AMD EPYC).", "r²SCAN+rVV10+SOC single point with band energies (6 atoms, 64 k-points, bands at 11 k-points): 17 s on 4 vCPUs (AMD EPYC).", "Together these used 8.5 vCPU-minutes."]}}